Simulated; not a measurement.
{"formula": "V4O3F9", "space_group": "P1", "property": "magnetic ground state among collinear orders", "method": {"name": "r²SCAN+U (U = 1 eV on V)", "program": "dft", "known_error": "On oxides and halides with a U in our tests, it told rightly whether a magnet has a net moment or is an antiferromagnet in 158 of 184, missed measured ordered moments by 0.3 μB on average, and gave an order to 10 of 11 that really have none. Its competing phases and elements may have used any of our builds. Put on one zero, their energies agreed within 0.13 meV per atom in nine of ten, but about one magnetic run in fifty ended in another state."}, "notes": ["The moments are spins alone, and a site's is that within a sphere whose radius is about 0.4 of its atom's shortest bond.", "A label such as V1 counts that element's sites, in the structure's order.", "In our tests on five chlorides and bromides, the gap in r²SCAN with a U was up to 1.5 eV too narrow. We have tested no fluoride, whose gap may be several eV too narrow."], "caution": "Some of these results are doubtful; see the notes after them.", "structure": {"cell": {"a": 5.133, "b": 5.284, "c": 17.05, "alpha": 83.16, "beta": 81.38, "gamma": 61.2}, "sites": [["V", "1a", 0, 0, 0], ["V", "1a", 0.0985, 0.1162, 0.6219], ["V", "1a", 0.2347, 0.2981, 0.2486], ["V", "1a", 0.3578, 0.4171, 0.8783], ["V", "1a", 0.4715, 0.5254, 0.5003], ["V", "1a", 0.5667, 0.6566, 0.1251], ["V", "1a", 0.7471, 0.7857, 0.7478], ["V", "1a", 0.8443, 0.9311, 0.3798], ["O", "1a", 0.1942, 0.8552, 0.5629], ["O", "1a", 0.2524, 0.8364, 0.084], ["O", "1a", 0.2576, 0.6934, 0.9338], ["O", "1a", 0.4224, 0.4714, 0.2107], ["O", "1a", 0.7502, 0.1956, 0.437], ["O", "1a", 0.9267, 0.9678, 0.7109], ["F", "1a", -0.0015, 0.449, 0.6877], ["F", "1a", 0.0144, 0.0659, 0.2877], ["F", "1a", 0.2102, 0.2149, 0.9613], ["F", "1a", 0.2443, 0.682, 0.4107], ["F", "1a", 0.2467, 0.3295, 0.5409], ["F", "1a", 0.4481, 0.0782, 0.816], ["F", "1a", 0.4568, 0.1038, 0.3388], ["F", "1a", 0.4773, 0.9395, 0.6654], ["F", "1a", 0.5097, 0.9498, 0.192], ["F", "1a", 0.5175, 0.56, 0.7861], ["F", "1a", 0.6995, 0.72, 0.4612], ["F", "1a", 0.7008, 0.3673, 0.5892], ["F", "1a", 0.7122, 0.3201, 0.0615], ["F", "1a", 0.7497, 0.1788, 0.9094], ["F", "1a", 0.7809, 0.7983, 0.0407], ["F", "1a", 0.9366, 0.5914, 0.3156], ["F", "1a", 0.9699, 0.5861, 0.8366], ["F", "1a", 0.971, 0.432, 0.1664]], "relaxed_in": "r²SCAN+U (U = 1 eV on V)", "starting_structure": "a calculated one from the Materials Project"}, "values": {"magnetic_order": "ferromagnetic", "kind_of_order_is_decided_in_this_method": false, "net_moment_μB_per_formula_unit": 5.0, "magnetisation_T": 0.29, "site_moments_μB": {"V1": 1.35, "V2": 0.82, "V3": 0.84, "V4": 0.86, "V5": 1.39, "V6": 0.86, "V7": 0.83, "V8": 0.85, "O1": -0.18, "O2": -0.19, "O3": -0.17, "O4": -0.15, "O5": -0.17, "O6": -0.15}, "list_of_orders": [{"order": "parallel spins", "energy_meV_per_magnetic_atom": 0}, {"order": "spins opposed in none of the V2–V7 pairs at 3.45 Å, none of the V3–V6 pairs at 3.47 Å, none of the V1–V4 pairs at 3.48 Å, all of the V5–V8 pairs at 3.67 Å, none of the V4–V7 pairs at 3.71 Å and none of the V3–V8 pairs at 3.71 Å", "energy_meV_per_magnetic_atom": 0.3}, {"order": "spins opposed in none of the V2–V7 pairs at 3.45 Å, none of the V3–V6 pairs at 3.47 Å, none of the V1–V4 pairs at 3.48 Å, none of the V5–V8 pairs at 3.67 Å, all of the V4–V7 pairs at 3.71 Å and none of the V3–V8 pairs at 3.71 Å", "energy_meV_per_magnetic_atom": 0.3}, {"order": "spins opposed in all of the V2–V7 pairs at 3.45 Å, all of the V3–V6 pairs at 3.47 Å, all of the V1–V4 pairs at 3.48 Å, all of the V5–V8 pairs at 3.67 Å, all of the V4–V7 pairs at 3.71 Å and all of the V3–V8 pairs at 3.71 Å", "energy_meV_per_magnetic_atom": 68}]}, "ground_state": {"method": "r²SCAN+U", "program": "dft", "energy_above_hull_meV_per_atom": 2}, "notes_on_the_results": {"notes": ["By their coarse meshes of k-points, the list's energies can be several meV off.", "The magnetic order is undecided, since the lowest states are too close to rank with confidence. The values are for one of them. The pairs that O or F bridges at over 140° are V–O–V at 3.45 to 3.51 Å (151 to 157°); and V–F–V at 3.67 to 3.86 Å (144 to 157°).", "This is the lowest state found from 53 collinear starts. The list's distances and energies, per V, are from rougher runs with fewer k-points, on the structure relaxed from parallel spins. In the rougher runs, an opposed order at +0.3 meV per V has a gap in r²SCAN+U that is 0.25 eV wider than parallel spins'. The list leaves out further states, from +0.6 up.", "The electrons with a U may settle in several states, and this is the lowest that a search found in this cell."]}}